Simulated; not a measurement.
{"formula": "Sr2ScGaS5", "space_group": "Cmc2_1", "property": "large polarons", "method": {"name": "r²SCAN, by Fröhlich's model and Feynman's solution of it, from the band masses, the Born charges and the vibrations at Γ", "program": "dft", "known_error": "In our tests on six simple semiconductors and halides, the electrons' coupling lay within 20% of the value that follows from measurements in five (listed by Devreese, arXiv:cond-mat/0004497) and was half of it in CuCl (whose measured phonon we took from memory), and holes, edges of d or f bands and compounds of Pb, Bi or Po weren't tested."}, "notes": ["Masses are in electron masses, at the polar phonons' energy from each band edge, and α is the Fröhlich coupling. The model leaves out short-range forces, which can trap a carrier whatever its α.", "Here k is in the reciprocal vectors of the cell that is given.", "The remaining notes are on the crystal's structure and ground state.", "The gap in r²SCAN is typically 20 to 30% too narrow, by our tests."], "values": {"electron_frohlich_coupling": 1.98, "electron_polaron_binding_meV": 68, "electron_polaron_mass_m_e": 1.0, "hole_frohlich_coupling": 2.57, "hole_polaron_binding_meV": 90, "hole_polaron_mass_m_e": 2.6, "mean_longitudinal_polar_phonon_meV": 34}, "structure": {"cell": {"a": 3.861, "b": 17.436, "c": 12.265}, "sites": [["Sr", "4a", 0, 0.1177, 0], ["Sr", "4a", 0, 0.1299, 0.3634], ["Sc", "4a", 0, 0.2101, 0.6566], ["Ga", "4a", 0, 0.4404, 0.2476], ["S", "4a", 0, 0.0502, 0.6421], ["S", "4a", 0, 0.2919, 0.0191], ["S", "4a", 0, 0.3131, 0.3046], ["S", "4a", 0, 0.3509, 0.678], ["S", "4a", 0, 0.4989, 0.9062]], "relaxed_in": "r²SCAN", "starting_structure": "a calculated one from the Alexandria database"}, "ground_state": {"method": "r²SCAN", "program": "dft", "energy_above_hull_meV_per_atom": 13, "magnetic_order": "none"}, "notes_on_the_results": {"notes": ["ε∞ is 5.37 and ε₀ is 13.5, and 1/ε∞ − 1/ε₀, as a mean over directions, is 0.112. The longitudinal polar modes that screen most lie between 15 and 49 meV. One mean stands for them only roughly.", "Electrons, at the zone-boundary point k = (0, 1, 0): the conductivity mass is 0.65, and α uses ⟨√m⟩² = 0.71. Summed over the polar modes, α is 1.98, and with a mean phonon of 33 meV the length √(ħ/2mω) is 12.7 Å. The polaron is bound by 67.7 meV, and its mass is 1.0. With the band's anisotropy, the coupling adds to the polaron's mass, to first order, as α = 2.25 would in a round band. By direction and band, the masses run from about 0.36 to 2.1 or more, so one mass stands for them only roughly.", "Holes, at Γ: the conductivity mass is 1.4, and α uses ⟨√m⟩² = 1.2, over 2 bands. Summed over the polar modes, α is 2.57, and with a mean phonon of 34 meV the length √(ħ/2mω) is 9.5 Å. The polaron is bound by 90.1 meV, and its mass is 2.6. With the band's anisotropy, the coupling adds to the polaron's mass, to first order, as α = 3.16 would in a round band. The bands' mixing, which is left out, would make the polaron heavier. By direction and band, the masses run from about 0.35 to 2.9 or more, so one mass stands for them only roughly. The band is no ellipsoid, and by a rough estimate its warping could change the polaron's mass by a tenth to a fifth.", "Each band within 0.12 eV of an edge is calculated out to 0.4 Å⁻¹ from it, and interpolated smoothly between the calculated directions. The conductivity mass is from the carriers' mean squared speed in those bands, by Boltzmann's weights. Their kT is set to two fifths of the phonons' energy, so that a parabolic band's current would be carried at that energy.", "For the coupling and the range of masses, a band is taken as a parabola in each direction, which understates α and the polaron's mass where it flattens further out. Where it doesn't reach the phonons' energy, the parabola is fitted where it comes nearest to that, and is rough. In the coupling, a split-off band counts by its Boltzmann factor at 300 K, or is left out if it's over 0.04 eV away and flat in some direction. A polaron's mass is the conductivity mass times the factor that Feynman's whole solution gives for the ellipsoid that best fits its band."]}, "run_times": {"this_property": ["r²SCAN DFPT Γ-point phonons, permittivity and Born charges with their ground state (18 atoms, 40 k-points, further k-points of its own for the field's response): 88 s on 16 vCPUs (AMD EPYC).", "r²SCAN single point with band energies, 2 runs (18 atoms, 24 k-points, bands at 56 k-points): 21 to 22 s each on 16 vCPUs (AMD EPYC).", "Together these used 35 vCPU-minutes."]}}